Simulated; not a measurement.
{"material": "amorphous Zr₄₄Ta₂₈Mg₁₅Y₁₃ oxide", "family": "amorphous high-κ oxides", "design": {"base": "Zr", "second": "Y", "second_percent": 13, "third": "Mg", "third_percent": 15, "fourth": "Ta", "fourth_percent": 28, "nitrogen": 0}, "nominal_atomic_percent": {"Mg": 5.13, "O": 65.81, "Ta": 9.57, "Y": 4.44, "Zr": 15.04}, "method": "One cell of this glass, which learned potentials quenched from the melt and DFT then relaxed. One cell's values scatter about the glass's. Springs kept the hot anions from pairing. So fast a quench leaves more disorder than a real glass has, and the composition may really crystallise or unmix. VASP then calculated the cells in r²SCAN+rVV10 at one k-point, without spin. A cell counts as relaxed if no force is over 0.15 eV/Å. A learned potential proposes how the ions follow a strain or a field, and directions in which it slides are pinned. That can leave one cell's modulus a fifth too high. The moduli are Voigt's averages, an upper bound. Neighbours are counted within 1.32 times the cation's usual distance to its three nearest anions, and their means are over the cations. The mean bond length averages each kind of bond's median. The formation energy is from the elements' crystals and molecules, whose runs had their own cutoff and k-meshes, with no correction. The electrons' responses are plain r²SCAN's. The spectrum is of independent electrons on a finer mesh, with the empty bands raised by HSE06's shift. Tauc's line is fitted where α is 30,000 to 200,000 per cm, and no gap is given where it ends well below the cells' lowest transitions. The index is at 633 nm, from ε∞ in a finite field, with that spectrum's dispersion.", "check_against_measurements": {"summary": "Against measurements on dense films and bulk glasses of oxides and oxynitrides, this method's mean error, and its root-mean-square error in a change, were: density 1% low and 5% (45 cases); Young's modulus 18% low and 21% (29 cases); index 1% high and 3% (34 cases); dielectric constant κ 3% low and 37% (76 cases); Tauc gap 13% low and 23% (31 cases, and 1 with no value). Over amorphous materials of all sorts, they were 1% high and 2% for 50 bond lengths, and 1% high and 13% for 53 coordination numbers. No formation energy or thermal conductivity was compared.", "properties": {"density": {"bar": "met", "least_change_taken_as_resolved": "12%"}, "Young's modulus": {"bar": "missed, with an error in a change of 21% (23% among films), against a bar of 11% and 64% for predicting no change", "least_change_taken_as_resolved": "26%"}, "refractive index": {"bar": "missed, with an error in a change of 4.1% among films, against a bar of 3.5% and 19% for predicting no change", "least_change_taken_as_resolved": "7%"}, "dielectric constant κ": {"bar": "missed, with an error in a change of 37% (45% among films), against a bar of 15% and 90% for predicting no change", "least_change_taken_as_resolved": "57%"}, "Tauc gap": {"bar": "missed, with an error in a change of 23%, against a bar of 9% and 39% for predicting no change", "least_change_taken_as_resolved": "26%"}, "mean bond length": {"bar": "missed, with an error in a change of 2.7% among films, against a bar of 2% and 22% for predicting no change", "least_change_taken_as_resolved": "4%"}, "mean coordination number": {"bar": "missed, with an error in a change of 13% (15% among films), against a bar of 10% and 69% for predicting no change", "least_change_taken_as_resolved": "17%"}}}, "known_limit": "In the comparison with measurements, five of nine films with much La or Zr had a calculated κ of 1.6 to 1.8 times the measured one, though two of LaLuO₃ had a third too little. So a rise in κ that comes from adding either may not be real.", "atoms_in_the_cell": {"Mg": 5, "O": 66, "Ta": 10, "Y": 4, "Zr": 15}, "density_g_per_cm3": 6.245, "youngs_modulus_gpa": 121.012, "mean_coordination": 6.294, "mean_bond_length_angstrom": 2.11, "formation_energy_ev_per_atom": -3.408, "static_dielectric_constant": 24.559, "refractive_index": 2.115, "tauc_gap_ev": 4.768, "bulk_modulus_gpa": 99.138, "shear_modulus_gpa": 46.667, "electronic_dielectric_constant": 4.316, "hse06_gap_between_levels_at_gamma_ev": 4.667, "failures": [], "structure_from_the_learned_potential": {"cubic_cell_side_angstrom": 10.792, "positions_angstrom": {"Mg": [[1.326, 5.58, 6.26], [6.672, 4.63, 6.28], [9.736, 1.593, 4.439], [4.368, 1.883, 0.183], [0.504, 10.086, 2.866]], "O": [[3.551, 10.078, 3.386], [10.315, 8.336, 9.024], [2.038, 9.131, 9.808], [2.685, 3.754, 3.286], [10.41, 6.133, 5.111], [7.581, 5.858, 5.051], [6.852, 4.801, 2.638], [8.516, 1.865, 8.142], [3.723, 4.355, 7.926], [9.925, 0.036, 10.528], [1.235, 7.113, 7.544], [9.992, 5.19, 2.492], [2.491, 7.238, 0.308], [5.348, 6.172, 10.195], [0.999, 0.557, 4.29], [7.156, 2.152, 1.494], [9.854, 8.395, 2.38], [9.541, 0.357, 2.552], [10.661, 6.588, 10.77], [1.926, 5.48, 9.51], [8.496, 0.138, 4.935], [5.278, 3.446, 4.769], [4.656, 2.847, 1.922], [5.091, 5.838, 5.546], [8.86, 9.823, 7.39], [7.397, 10.111, 1.707], [2.799, 4.385, 5.638], [7.252, 8.374, 9.746], [4.349, 5.678, 2.068], [1.438, 10.575, 1.226], [2.456, 1.726, 10.234], [1.664, 5.762, 2.491], [4.881, 1.024, 9.229], [10.463, 1.685, 6.54], [5.789, 3.164, 7.411], [0.954, 10.529, 7.752], [6.339, 9.575, 4.543], [0.736, 4.114, 7.447], [6.369, 0.485, 7.108], [6.969, 7.762, 2.882], [1.0, 4.031, 0.641], [8.077, 6.187, 0.53], [6.302, 5.756, 7.966], [7.444, 0.633, 10.092], [9.597, 2.548, 0.746], [0.49, 8.751, 4.814], [4.431, 7.715, 4.073], [5.674, 1.029, 3.412], [2.92, 9.979, 6.29], [1.791, 8.451, 2.692], [4.236, 0.088, 1.134], [4.841, 8.314, 1.32], [6.416, 3.247, 9.842], [8.417, 8.359, 5.193], [8.031, 2.807, 3.979], [0.226, 2.174, 9.116], [2.172, 6.752, 4.826], [9.341, 4.4, 9.189], [3.337, 1.696, 5.197], [10.652, 3.391, 4.235], [8.701, 4.044, 6.347], [1.18, 2.056, 2.217], [4.485, 8.643, 8.779], [6.47, 8.297, 6.918], [2.801, 2.034, 7.532], [3.833, 3.907, 10.361]], "Ta": [[8.423, 0.97, 0.966], [7.384, 10.026, 6.17], [6.582, 1.612, 8.716], [0.91, 3.853, 2.724], [5.256, 4.52, 9.08], [9.793, 3.336, 7.659], [4.009, 3.131, 6.247], [1.199, 7.372, 9.437], [6.183, 2.81, 3.065], [5.97, 7.611, 8.73]], "Y": [[3.234, 1.442, 3.011], [3.223, 10.455, 8.503], [9.116, 8.208, 0.082], [10.204, 8.083, 6.58]], "Zr": [[5.432, 9.794, 2.56], [0.683, 1.459, 0.353], [10.016, 0.333, 8.455], [2.888, 9.139, 1.036], [0.373, 7.06, 3.434], [2.726, 8.784, 4.675], [8.428, 9.448, 3.397], [2.068, 3.429, 8.992], [6.207, 6.412, 1.529], [3.693, 5.608, 4.092], [2.777, 5.362, 0.722], [6.315, 7.387, 4.955], [1.577, 0.886, 6.101], [8.842, 4.632, 4.173], [9.615, 4.857, 0.308]]}}, "structure_relaxed_by_dft": {"cubic_cell_side_angstrom": 10.78, "positions_angstrom": {"Mg": [[1.329, 5.582, 6.248], [6.661, 4.635, 6.278], [9.729, 1.574, 4.423], [4.357, 1.87, 0.18], [0.498, 10.066, 2.844]], "O": [[3.533, 10.056, 3.355], [10.304, 8.33, 9.024], [2.041, 9.122, 9.801], [2.691, 3.756, 3.263], [10.395, 6.109, 5.112], [7.572, 5.851, 5.037], [6.826, 4.79, 2.637], [8.507, 1.876, 8.149], [3.714, 4.36, 7.908], [9.91, 0.046, 10.525], [1.236, 7.102, 7.543], [9.989, 5.165, 2.488], [2.492, 7.227, 0.324], [5.332, 6.178, 10.182], [0.987, 0.519, 4.288], [7.152, 2.164, 1.478], [9.848, 8.384, 2.379], [9.538, 0.362, 2.549], [10.653, 6.568, 10.762], [1.938, 5.478, 9.51], [8.494, 0.13, 4.926], [5.272, 3.438, 4.757], [4.651, 2.851, 1.898], [5.089, 5.824, 5.544], [8.85, 9.814, 7.38], [7.399, 10.108, 1.708], [2.791, 4.382, 5.624], [7.254, 8.365, 9.732], [4.349, 5.679, 2.072], [1.435, 10.556, 1.216], [2.457, 1.713, 10.219], [1.657, 5.75, 2.479], [4.877, 1.032, 9.221], [10.444, 1.683, 6.537], [5.777, 3.17, 7.407], [0.948, 10.529, 7.748], [6.33, 9.569, 4.538], [0.744, 4.12, 7.43], [6.352, 0.504, 7.088], [6.977, 7.758, 2.886], [1.006, 4.005, 0.627], [8.065, 6.182, 0.54], [6.297, 5.764, 7.955], [7.434, 0.62, 10.079], [9.594, 2.562, 0.756], [0.478, 8.726, 4.821], [4.426, 7.711, 4.077], [5.652, 1.03, 3.39], [2.913, 9.977, 6.273], [1.781, 8.429, 2.696], [4.237, 0.078, 1.118], [4.864, 8.296, 1.319], [6.437, 3.253, 9.825], [8.4, 8.348, 5.197], [8.026, 2.795, 3.968], [0.222, 2.189, 9.109], [2.158, 6.74, 4.812], [9.324, 4.412, 9.163], [3.318, 1.697, 5.186], [10.654, 3.366, 4.239], [8.676, 4.034, 6.338], [1.185, 2.041, 2.225], [4.464, 8.636, 8.762], [6.454, 8.295, 6.909], [2.8, 2.038, 7.528], [3.839, 3.89, 10.343]], "Ta": [[8.416, 0.959, 0.968], [7.364, 10.017, 6.168], [6.58, 1.615, 8.707], [0.905, 3.841, 2.716], [5.251, 4.513, 9.067], [9.792, 3.334, 7.642], [4.004, 3.13, 6.239], [1.206, 7.363, 9.441], [6.187, 2.832, 3.044], [5.954, 7.602, 8.731]], "Y": [[3.253, 1.445, 3.006], [3.208, 10.453, 8.495], [9.11, 8.197, 0.094], [10.189, 8.072, 6.597]], "Zr": [[5.434, 9.796, 2.57], [0.689, 1.465, 0.356], [9.994, 0.333, 8.448], [2.894, 9.132, 1.05], [0.366, 7.044, 3.432], [2.707, 8.774, 4.668], [8.422, 9.431, 3.408], [2.06, 3.428, 8.985], [6.191, 6.436, 1.519], [3.69, 5.601, 4.088], [2.784, 5.346, 0.73], [6.311, 7.383, 4.954], [1.57, 0.888, 6.09], [8.842, 4.623, 4.184], [9.586, 4.83, 0.306]]}}, "run_times": ["melt and quench on the learned potential PET-MAD-S 1.6 (with VASP's single points, to correct its pressure), 6 runs (99 to 100 atoms): 5,459 to 7,669 s each on 4 vCPUs (AMD EPYC).", "r²SCAN+rVV10 relaxation in VASP, 6 runs (99 to 100 atoms): 318 to 908 s each on 16 vCPUs (AMD EPYC, Intel Xeon).", "r²SCAN response to a field in VASP, 4 runs (99 to 100 atoms): 1,763 to 2,539 s each on 16 vCPUs (AMD EPYC).", "r²SCAN+rVV10 force constants in VASP, 4 runs (99 to 100 atoms): 457 to 819 s each on 16 vCPUs (AMD EPYC, Intel Xeon).", "r²SCAN+rVV10 elastic constants in VASP, 6 runs (99 to 100 atoms): 689 to 1,576 s each on 16 vCPUs (AMD EPYC).", "HSE06 levels in VASP, 4 runs (99 to 100 atoms): 202 to 326 s each on 16 vCPUs (AMD EPYC).", "r²SCAN optical spectrum in VASP, 4 runs (99 to 100 atoms): 569 to 991 s each on 16 vCPUs (AMD EPYC, Intel Xeon)."]}